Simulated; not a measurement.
{"formula": "AgNpTiO6", "space_group": "P-31c", "property": "spin–orbit splittings at the band edges", "method": {"name": "r²SCAN with spin–orbit coupling", "program": "dft", "known_error": "In our tests on 11 semiconductors with no atom heavier than tellurium, r²SCAN's split-off energies were typically 5% under the measured ones (in Carrier and Wei, arXiv:cond-mat/0403409), while its gaps are usually too narrow, and its spin splittings have had only one test against measurement (Sakano et al., arXiv:1205.3005)."}, "notes": ["The bands, and so the gap, were made self-consistent with spin–orbit coupling, with no atom moved.", "The crystal has an inversion, which with time reversal keeps every level twofold, so no band's spins are split.", "The remaining notes are on the crystal's structure and ground state.", "Where empty 5f levels set the gap, that in r²SCAN can be far narrower than a hybrid functional's, and we haven't tested it against measurement.", "With spin–orbit coupling a gap in r²SCAN is usually too narrow, so it needn't be nearer the real one than the gap without."], "structure": {"cell": {"a": 5.372, "c": 9.618}, "sites": [["Ag", "2b", 0, 0, 0], ["Np", "2c", "1/3", "2/3", 0.25], ["Ti", "2d", "2/3", "1/3", 0.25], ["O", "12i", 0.0073, 0.3761, 0.6415]], "relaxed_in": "r²SCAN", "starting_structure": "a calculated one from the Alexandria database"}, "values": {"r²SCAN_gap_without_the_coupling_eV": 0.53, "r²SCAN_gap_with_the_coupling_eV": 0.38, "valence_top_at": "M", "conduction_bottom_at": "Γ", "valence_spin_splitting_meV": 0, "valence_spin_splitting_coefficient_α_eV_Å": 0, "conduction_spin_splitting_meV": 0, "conduction_spin_splitting_coefficient_α_eV_Å": 0}, "ground_state": {"method": "r²SCAN", "program": "dft", "energy_above_hull_meV_per_atom": 74, "magnetic_order": "none"}, "notes_on_the_results": {"notes": ["Without the coupling, neither edge is a threefold level that lies clear of the other bands, so no split-off energy is given."]}, "run_times": {"this_property": ["r²SCAN+SOC single point with band energies (18 atoms, 75 k-points, with a search for the band edges over many further k-points): 3.0 min on 16 vCPUs (Intel Xeon)."]}}